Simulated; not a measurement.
{"material": "amorphous SiO₂/largely crystalline HfO₂ with an oxide layer of 50% Be and 50% Zr", "family": "dipole layers between amorphous silica and largely crystalline hafnia", "design": {"dopant": "Zr", "codopant": "Be", "share": 50}, "added_cations_1e14_per_cm2": {"Be": 3.63, "Zr": 3.63}, "method": "Learned potentials made this structure. NEP89 quenched the two films, and PET-MAD relaxed them, and then, with every mass set to 25 u, melted the middle of the stack at 5000 K, held it at 3200 K for 4.5 ps, cooled it to 1400 K in 9 ps and then to 100 K, and relaxed it. r²SCAN at 500 eV (PAW, Γ point, dipole correction) then relaxed it for up to 12 steps, towards 0.12 eV/Å. Atoms tagged 0 stayed where the potentials put them, and those tagged 2 moved as one body. The undoped stacks' and crystalline oxides' values were calculated beforehand in the DFT code, with the same PAW files. A threshold shift is the vacuum step of a blank, which is the same stack with a layer of HfO₂, less this stack's.", "check_against_measurements": "This method missed its check: for six elements, differences between mean shifts were 0.32 V off, where 0.25 was allowed and predicting no change gives 0.44. That supports a large change's direction, and not its size. The other quantities are unchecked. No measured shift was compared for Be. No measured shift was compared for Zr.", "limits": "There is no silicon channel, gate metal or fixed charge, and the layer was put at the interface by hand. The potentials have no explicit long-range electrostatics. PET-MAD's energies favour large dipoles more than r²SCAN's do, so it probably exaggerates differences between layers. The slab's free faces can set its gap. The melt's height is fixed by an assumed volume for each oxide, which the added thickness mostly repeats.", "note": "This is one small glass. Its step scatters from glass to glass by 0.6 to 1.2 V, depending on the layer, so only the mean of many is a prediction. A state's shares are as the DFT code divides it among the atoms, and another division would give other shares.", "zero_of_the_shifts": "The blank only adds HfO₂ to HfO₂, which should shift nothing, yet its vacuum step lies 0.26 ± 0.05 V from that of the stack with no layer, for an unknown cause. So the zero of these shifts is unsure by about that much, and those from the blank were mostly more negative than the measured ones.", "threshold_shift_of_all_cells_V": {"mean": 0.034, "standard_error": 0.067, "cells": 128, "mean_from_the_stack_with_no_layer": 0.299}, "r2SCAN": {"vacuum_step_hafnia_less_silica_eV": -2.585, "slab_gap_eV": 3.7, "highest_filled_state_shares": {"Si": 0.0, "O": 0.93, "Hf": 0.01, "Zr": 0.01, "Be": 0.05}, "lowest_empty_state_shares": {"Si": 0.0, "O": 0.39, "Hf": 0.61, "Zr": 0.01, "Be": 0.0}, "threshold_shift_V": 0.28, "largest_force_left_eV_per_angstrom": 0.101, "dopants": {"Be": {"effective_coordination_number": 3.17, "oxygen_bond_angstrom": 1.584, "share_of_its_oxygens_on_Si": 0.27, "share_of_its_oxygens_on_Hf": 0.55}, "Zr": {"effective_coordination_number": 5.58, "oxygen_bond_angstrom": 2.118, "share_of_its_oxygens_on_Si": 0.32, "share_of_its_oxygens_on_Hf": 0.64}}, "Si_O_Si_bridges": 43, "oxygens_on_one_Si": 10, "O_O_bonds": 0}, "structure_from_the_learned_potentials": {"cell_angstrom": [10.5, 10.5, 29.0], "elements": "Si O Si Si Si O O Si O O Si O O O O O Si O Si O O O O Si O Si Si O O O O Si O O O Si Si Si O O O Si Si Si Si O Si O O O O O O Si O O Si O O O O O O O O O Si O O Si O O Hf Hf O O O O Hf O Hf O O O O O O O Hf O O O O Hf Hf O O O Hf Hf O O Hf Hf O O O Hf O O O O O O O Hf Hf O Hf O O O O O O O O Hf O Hf O Hf Hf O O Hf O Hf O Hf O Hf Hf O O Zr O O O Be O Zr O O Zr O O O O Zr Be Be O Be", "tags": "00010100000110000111010101100011010000111011011010101100001101001110101121222121112211121121222212212221221122112221221111221112121121122122111111111111111111111111", "positions_angstrom": [[4.517, 4.554, 6.477], [3.075, 4.313, 7.17], [4.161, 9.939, 6.494], [7.608, 0.836, 12.604], [8.043, 7.101, 6.559], [4.251, 0.449, 10.506], [4.951, 3.144, 5.82], [3.866, 0.668, 8.975], [1.1, 3.578, 8.837], [8.564, 9.489, 8.925], [5.426, 1.963, 6.837], [0.009, 9.269, 10.749], [9.443, 2.314, 17.634], [9.339, 2.092, 8.565], [1.422, 2.11, 6.729], [8.844, 5.83, 5.963], [1.598, 0.598, 7.31], [6.823, 10.06, 13.399], [3.535, 0.62, 11.958], [8.345, 0.185, 11.319], [9.036, 8.365, 6.621], [5.355, 4.086, 11.373], [6.899, 2.22, 7.403], [7.939, 6.96, 12.313], [2.257, 0.732, 8.788], [5.278, 5.693, 11.386], [8.905, 9.379, 10.527], [7.51, 6.721, 8.057], [4.508, 1.939, 8.191], [8.569, 0.456, 6.668], [4.054, 6.948, 16.348], [10.392, 3.515, 14.907], [5.689, 4.797, 7.584], [7.102, 3.403, 17.306], [2.621, 10.382, 6.274], [6.006, 6.187, 8.356], [9.541, 4.578, 6.678], [8.461, 1.982, 7.184], [3.808, 6.15, 11.873], [5.636, 6.167, 9.896], [8.16, 8.06, 11.141], [9.264, 9.726, 7.458], [5.271, 2.884, 12.439], [2.317, 6.495, 12.409], [1.624, 3.633, 7.284], [2.018, 8.026, 11.995], [1.06, 9.343, 12.003], [5.227, 0.574, 6.022], [6.446, 6.344, 12.301], [0.638, 4.596, 6.419], [1.184, 5.552, 11.698], [5.017, 7.252, 7.635], [2.264, 6.236, 14.038], [7.543, 9.035, 14.47], [9.304, 4.631, 8.312], [4.519, 5.859, 5.486], [5.155, 7.275, 6.008], [0.322, 10.137, 7.503], [8.547, 1.525, 13.697], [6.411, 1.781, 12.078], [6.736, 7.377, 5.625], [0.255, 9.387, 13.363], [4.384, 8.617, 5.587], [4.37, 9.854, 8.133], [0.744, 4.443, 15.977], [9.885, 3.738, 10.787], [10.295, 4.766, 11.999], [8.979, 3.137, 6.162], [1.655, 7.512, 17.48], [10.008, 3.449, 9.197], [3.795, 2.187, 12.331], [9.07, 5.81, 12.206], [3.64, 2.894, 21.994], [1.701, 6.6, 19.368], [8.883, 1.483, 21.509], [3.642, 1.521, 23.468], [1.893, 4.011, 21.692], [1.884, 2.202, 17.733], [0.141, 2.897, 21.99], [8.926, 7.922, 17.8], [5.292, 0.99, 19.393], [0.399, 1.97, 15.226], [5.388, 1.483, 21.508], [3.638, 6.781, 23.439], [2.059, 4.98, 18.155], [0.075, 5.348, 19.619], [7.139, 0.056, 19.493], [1.895, 9.268, 21.68], [5.628, 6.432, 19.451], [3.708, 4.239, 16.193], [7.14, 4.342, 23.513], [4.996, 4.709, 18.778], [3.637, 4.339, 23.514], [0.144, 8.151, 21.96], [5.388, 5.489, 23.078], [8.889, 4.008, 21.698], [8.825, 3.593, 15.4], [3.646, 9.577, 23.498], [8.893, 0.227, 23.086], [0.054, 9.192, 17.874], [5.388, 4.009, 21.702], [0.142, 4.342, 23.507], [7.143, 8.148, 21.964], [3.542, 3.539, 18.178], [0.14, 6.781, 23.432], [5.386, 6.736, 21.486], [3.47, 2.6, 19.927], [8.89, 6.45, 19.25], [5.398, 9.266, 21.683], [1.893, 6.741, 21.482], [6.421, 8.983, 15.653], [5.545, 3.448, 13.911], [7.138, 1.523, 23.47], [0.145, 9.579, 23.498], [0.142, 1.522, 23.459], [8.846, 1.313, 19.298], [3.644, 8.149, 21.962], [7.138, 6.782, 23.441], [4.997, 0.023, 14.88], [3.652, 7.451, 19.479], [0.149, 2.648, 19.835], [7.205, 7.881, 19.814], [8.884, 6.738, 21.483], [7.147, 9.578, 23.504], [7.289, 5.251, 19.509], [8.69, 10.47, 17.545], [0.041, 0.072, 19.384], [1.892, 5.489, 23.071], [0.205, 7.928, 19.722], [7.138, 2.895, 21.995], [0.577, 9.866, 16.009], [7.152, 9.089, 18.027], [8.89, 5.489, 23.073], [5.999, 7.328, 17.702], [4.876, 2.113, 17.738], [5.395, 0.227, 23.087], [1.896, 1.485, 21.507], [0.119, 3.904, 18.103], [8.893, 9.266, 21.681], [1.896, 0.227, 23.084], [3.433, 9.62, 15.8], [1.921, 1.018, 19.5], [3.65, 8.635, 17.536], [2.107, 10.084, 17.937], [6.469, 5.29, 15.962], [2.055, 0.856, 16.104], [8.038, 7.673, 13.785], [1.983, 0.183, 11.842], [5.224, 9.852, 17.976], [5.616, 6.467, 16.431], [3.623, 0.051, 19.912], [8.535, 1.466, 15.786], [9.073, 5.142, 17.608], [4.223, 10.239, 13.115], [2.43, 5.795, 15.943], [7.109, 2.608, 19.804], [6.524, 1.344, 15.587], [8.795, 9.833, 15.085], [0.06, 3.953, 13.376], [5.58, 3.297, 15.868], [6.855, 3.83, 18.819], [10.279, 9.64, 14.712], [3.761, 1.584, 15.319], [7.922, 4.562, 16.555]]}, "structure_after_r2SCAN": {"cell_angstrom": [10.5, 10.5, 29.0], "elements": "Si O Si Si Si O O Si O O Si O O O O O Si O Si O O O O Si O Si Si O O O O Si O O O Si Si Si O O O Si Si Si Si O Si O O O O O O Si O O Si O O O O O O O O O Si O O Si O O Hf Hf O O O O Hf O Hf O O O O O O O Hf O O O O Hf Hf O O O Hf Hf O O Hf Hf O O O Hf O O O O O O O Hf Hf O Hf O O O O O O O O Hf O Hf O Hf Hf O O Hf O Hf O Hf O Hf Hf O O Zr O O O Be O Zr O O Zr O O O O Zr Be Be O Be", "tags": "00010100000110000111010101100011010000111011011010101100001101001110101121222121112211121121222212212221221122112221221111221112121121122122111111111111111111111111", "positions_angstrom": [[4.517, 4.554, 6.477], [3.075, 4.313, 7.17], [4.161, 9.939, 6.494], [7.562, 0.786, 12.546], [8.043, 7.101, 6.559], [4.252, 0.418, 10.496], [4.951, 3.144, 5.82], [3.866, 0.668, 8.975], [1.1, 3.578, 8.837], [8.564, 9.489, 8.925], [5.426, 1.963, 6.837], [0.012, 9.211, 10.702], [9.368, 2.261, 17.544], [9.339, 2.092, 8.565], [1.422, 2.11, 6.729], [8.844, 5.83, 5.963], [1.598, 0.598, 7.31], [6.78, 10.01, 13.343], [3.502, 0.603, 11.919], [8.352, 0.126, 11.308], [9.036, 8.365, 6.621], [5.366, 4.038, 11.287], [6.899, 2.22, 7.403], [7.95, 6.909, 12.293], [2.257, 0.732, 8.788], [5.286, 5.645, 11.361], [8.908, 9.329, 10.507], [7.51, 6.721, 8.057], [4.508, 1.939, 8.191], [8.569, 0.456, 6.668], [3.982, 6.88, 16.234], [10.354, 3.45, 14.832], [5.689, 4.797, 7.584], [7.041, 3.351, 17.205], [2.621, 10.382, 6.274], [6.006, 6.187, 8.356], [9.541, 4.578, 6.678], [8.461, 1.982, 7.184], [3.829, 6.082, 11.904], [5.612, 6.184, 9.89], [8.173, 8.006, 11.125], [9.264, 9.726, 7.458], [5.248, 2.84, 12.354], [2.318, 6.461, 12.35], [1.624, 3.633, 7.284], [2.062, 7.989, 11.896], [1.072, 9.283, 11.938], [5.227, 0.574, 6.022], [6.474, 6.26, 12.274], [0.638, 4.596, 6.419], [1.196, 5.517, 11.626], [5.017, 7.252, 7.635], [2.178, 6.228, 13.975], [7.52, 9.003, 14.413], [9.304, 4.631, 8.312], [4.519, 5.859, 5.486], [5.155, 7.275, 6.008], [0.322, 10.137, 7.503], [8.478, 1.517, 13.63], [6.364, 1.714, 11.995], [6.736, 7.377, 5.625], [0.278, 9.272, 13.307], [4.384, 8.617, 5.587], [4.37, 9.854, 8.133], [0.688, 4.368, 15.92], [9.862, 3.719, 10.781], [10.315, 4.741, 11.969], [8.979, 3.137, 6.162], [1.585, 7.435, 17.369], [10.008, 3.449, 9.197], [3.754, 2.178, 12.27], [9.11, 5.789, 12.232], [3.55, 2.821, 21.884], [1.619, 6.544, 19.265], [8.793, 1.41, 21.399], [3.552, 1.448, 23.359], [1.803, 3.938, 21.582], [1.798, 2.137, 17.637], [0.051, 2.824, 21.88], [8.845, 7.864, 17.694], [5.216, 0.933, 19.286], [0.336, 1.897, 15.149], [5.299, 1.41, 21.398], [3.548, 6.708, 23.33], [1.986, 4.916, 18.084], [-0.01, 5.297, 19.525], [7.066, -0.001, 19.384], [1.805, 9.195, 21.57], [5.532, 6.375, 19.345], [3.642, 4.197, 16.102], [7.051, 4.269, 23.403], [4.862, 4.673, 18.696], [3.547, 4.266, 23.405], [0.054, 8.078, 21.851], [5.299, 5.416, 22.968], [8.799, 3.936, 21.588], [8.785, 3.552, 15.306], [3.556, 9.504, 23.389], [8.803, 0.154, 22.976], [-0.027, 9.136, 17.774], [5.298, 3.936, 21.593], [0.053, 4.269, 23.397], [7.053, 8.075, 21.855], [3.456, 3.469, 18.064], [0.05, 6.708, 23.322], [5.296, 6.663, 21.376], [3.381, 2.536, 19.82], [8.804, 6.385, 19.137], [5.308, 9.193, 21.573], [1.803, 6.668, 21.372], [6.417, 8.953, 15.614], [5.529, 3.399, 13.828], [7.048, 1.45, 23.36], [0.055, 9.506, 23.389], [0.052, 1.45, 23.35], [8.775, 1.25, 19.19], [3.555, 8.076, 21.852], [7.048, 6.709, 23.331], [4.951, -0.019, 14.837], [3.564, 7.408, 19.398], [0.057, 2.589, 19.74], [7.117, 7.813, 19.707], [8.795, 6.665, 21.373], [7.057, 9.505, 23.394], [7.195, 5.19, 19.383], [8.626, 10.411, 17.445], [-0.035, 0.014, 19.283], [1.802, 5.416, 22.961], [0.124, 7.871, 19.615], [7.048, 2.822, 21.886], [0.537, 9.785, 15.923], [7.072, 9.039, 17.916], [8.8, 5.416, 22.963], [5.87, 7.302, 17.607], [4.819, 2.072, 17.646], [5.306, 0.154, 22.977], [1.806, 1.412, 21.397], [0.048, 3.848, 18.018], [8.803, 9.193, 21.571], [1.806, 0.154, 22.975], [3.383, 9.553, 15.721], [1.854, 0.944, 19.396], [3.595, 8.562, 17.437], [2.042, 10.01, 17.853], [6.404, 5.254, 15.89], [1.992, 0.788, 16.016], [8.016, 7.631, 13.762], [1.956, 0.152, 11.803], [5.145, 9.818, 17.87], [5.534, 6.425, 16.329], [3.553, -0.01, 19.82], [8.462, 1.43, 15.699], [9.002, 5.085, 17.51], [4.193, 10.228, 13.077], [2.342, 5.758, 15.865], [7.032, 2.554, 19.7], [6.459, 1.305, 15.52], [8.776, 9.822, 14.982], [0.102, 3.896, 13.32], [5.509, 3.269, 15.777], [6.818, 3.765, 18.711], [10.25, 9.587, 14.622], [3.703, 1.524, 15.264], [7.859, 4.514, 16.46]]}, "run_times": ["melt and quench of 2 cells with the learned potential PET-MAD, 64 runs (164 atoms): 2,131 to 5,766 s each on 4 vCPUs (AMD EPYC, Intel Xeon).", "r²SCAN relaxation, 128 runs (164 atoms): 101 to 643 s each on 16 vCPUs (AMD EPYC, Intel Xeon).", "HSE06 single point, 4 runs (164 atoms): 531 to 794 s each on 16 vCPUs (AMD EPYC, Intel Xeon)."]}